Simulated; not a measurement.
{"formula": "Fe8Co2Rh", "space_group": "C2/m", "property": "electric field gradients and quadrupole couplings", "method": {"name": "r²SCAN", "program": "dft", "known_error": "In our tests on 74 crystals, none a known magnet or with a U, 83 quadrupole couplings lay typically 10% from the measured ones, but small ones can be far off, and in four salts with nearly degenerate d orbitals Fe's Mössbauer splittings were mostly 1.6 to 3 times too large."}, "notes": ["The gradients are for atoms at rest. Vzz is the tensor's principal value of largest size. A coupling is the size of eQVzz/h, for the isotope's tabulated quadrupole moment Q (Stone, IAEA, INDC(NDS)-0833, 2021). A site's number counts its element's sites in the structure's order.", "The gradients are those of the magnetic state, whose order, uneven filling of the orbitals or slight distortion can give a site a gradient or an asymmetry that the structure's symmetry forbids. Where it makes a site's atoms differ, the largest is given. An NQR line leaves out the hyperfine field of that order, which would split it.", "The remaining notes are on the crystal's structure and ground state.", "r²SCAN puts the magnetic metals Cr, Fe and Co too low in energy beside many of their compounds, so one that has been made can seem unstable, most of all where that element is among its competing phases.", "r²SCAN can give a metal moments that are too large, or that the real one lacks, and can choose the wrong order."], "caution": "Some of these results are doubtful; see the notes after them.", "values": {"sites": {"Fe1": {"Vzz_1e21_V_per_m2": 1.86, "asymmetry": 0.25}, "Fe2": {"Vzz_1e21_V_per_m2": 1.29, "asymmetry": 0.48}, "Fe3": {"Vzz_1e21_V_per_m2": 1.5, "asymmetry": 0.6}, "Fe4": {"Vzz_1e21_V_per_m2": 0.41, "asymmetry": 0.65}, "Co": {"Vzz_1e21_V_per_m2": -1.63, "asymmetry": 0.36, "Vzz_axis": "at 37° to its shortest bond (to Fe)", "isotope": "59Co", "quadrupole_coupling_size_MHz": 16.6, "highest_NQR_line_MHz": 3.5}, "Rh": {"Vzz_1e21_V_per_m2": -0.68, "asymmetry": 0.03}}}, "structure": {"cell": {"a": 14.678, "b": 2.871, "c": 6.438, "beta": 105.36}, "sites": [["Fe", "4i", 0.0937, 0, 0.4561], ["Fe", "4i", 0.1834, 0, 0.903], ["Fe", "4i", 0.3586, 0, 0.8143], ["Fe", "4i", 0.4537, 0, 0.28], ["Co", "4i", 0.2726, 0, 0.3657], ["Rh", "2a", 0, 0, 0]], "relaxed_in": "r²SCAN", "starting_structure": "a calculated one from the Alexandria database"}, "ground_state": {"method": "r²SCAN", "program": "dft", "energy_above_hull_meV_per_atom": 24, "magnetic_order": "ferromagnetic"}, "notes_on_the_results": {"notes": ["By Löwdin's projections, Co's d orbitals hold 7.75 electrons, and dxy + dx²−y² − (dxz + dyz)/2 − dz² is −0.04, with z along the axis of Vzz. These counts move charge from anions to cations, so they compare only between sites with like neighbours, and to about 0.03 electron. A positive imbalance makes Vzz more positive, but uneven p orbitals, which aren't counted, often outweigh it.", "At Fe1, Fe2, Fe3, Fe4 and Rh, a coarser mesh of k-points may change the gradient by up to a quarter, or by 0.04 × 10²¹ V/m² where it is small.", "The remaining notes are on the crystal's structure and ground state.", "The ground state leaves out spin–orbit coupling, which is strong on Rh, and can change or remove the moments, and with them the order and any gap."]}, "run_times": {"this_property": ["r²SCAN single point with electric field gradients, 2 runs (11 atoms, spin-polarised): 54 s (756 k-points) and 2.6 min (1,728 k-points) on 16 vCPUs (AMD EPYC).", "r²SCAN single point (11 atoms, 756 k-points, spin-polarised): 84 s on 16 vCPUs (AMD EPYC).", "Together these used 79 vCPU-minutes."]}}